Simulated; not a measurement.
{"formula": "Zr2Co3", "space_group": "Cmce", "property": "magnetic ground state among collinear orders", "method": {"name": "r²SCAN", "program": "dft", "known_error": "On metals of V to Ni other than oxides and halides in our tests, it told rightly whether a magnet has a net moment or is an antiferromagnet in 82 of 96, made strong magnets' net moments 14% too large on average, and gave moments to 13 of 22 that have no magnetic order. Its competing phases and elements may have used any of our builds. Put on one zero, their energies agreed within 0.13 meV per atom in nine of ten, but about one magnetic run in fifty ended in another state."}, "notes": ["The moments are spins alone, and a site's is that within a sphere whose radius is about 0.4 of its atom's shortest bond.", "A label such as Co1 counts that element's sites, in the structure's order.", "r²SCAN puts the magnetic metals Cr, Fe and Co too low in energy beside many of their compounds, so one that has been made can seem unstable, most of all where that element is among its competing phases.", "Plain r²SCAN's moments in the antiferromagnetic metals that we tested were about right where the measured ones are large, but 1 to 2 μB too high where those are about 2 μB or less. Plain r²SCAN also gives moments, small or large, to many metals that have no magnetic order."], "caution": "Some of these results are doubtful; see the notes after them.", "structure": {"cell": {"a": 5.095, "b": 8.868, "c": 6.786}, "sites": [["Zr", "8f", 0, 0.1618, 0.4041], ["Co", "4a", 0, 0, 0], ["Co", "8e", 0.25, 0.3936, 0.25]], "relaxed_in": "r²SCAN", "starting_structure": "a calculated one from the Alexandria database"}, "values": {"magnetic_order": "antiferromagnetic", "kind_of_order_is_decided_in_this_method": true, "net_moment_μB_per_formula_unit": 0.0, "site_moments_μB": {"Zr": [0.07, -0.07], "Co1": [1.77, -1.77], "Co2": [1.12, -1.12]}, "list_of_orders": [{"order": "the ground state's order (spins opposed in all of the Co1–Co2 pairs at 4.13 Å, none of the Co1–Co1 pairs at 4.22 Å, all at 5.12 Å and none at 5.16 Å)", "energy_meV_per_magnetic_atom": -25}, {"order": "parallel spins", "energy_meV_per_magnetic_atom": 0}, {"order": "spins opposed in half of the Co1–Co2 pairs at 4.13 Å, half of the Co1–Co1 pairs at 4.22 Å, half at 5.12 Å and all at 5.16 Å (1.1 to 1.8 μB on only 2/3 of the Co)", "energy_meV_per_magnetic_atom": 8.0}]}, "ground_state": {"method": "r²SCAN", "program": "dft", "energy_above_hull_meV_per_atom": 84}, "notes_on_the_results": {"notes": ["By their coarse meshes of k-points, the list's energies can be several meV off.", "Spins are parallel out to 3.88 Å, and opposed in all of the Co1–Co2 pairs at 4.08 Å and in none of the Co1–Co1 pairs at 4.24 Å. The spins form (010) layers 0.9 to 2.5 Å apart, three up and three down.", "This is the lowest state found from 21 collinear starts. The list's distances and energies, per Co, are from rougher runs with fewer k-points, on the structure relaxed from parallel spins. With the two compared states relaxed and with the full k-points, this state lies 34 meV per Co below parallel spins. The list leaves out further states, from +36 up."]}}